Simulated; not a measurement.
{"formula": "Rb2Rh2US6", "space_group": "C2/m", "property": "electric field gradients and quadrupole couplings", "method": {"name": "r²SCAN", "program": "dft", "known_error": "In our tests on 74 crystals, none a known magnet or with a U, 83 quadrupole couplings lay typically 10% from the measured ones, but small ones can be far off, and in four salts with nearly degenerate d orbitals Fe's Mössbauer splittings were mostly 1.6 to 3 times too large."}, "notes": ["The gradients are for atoms at rest. Vzz is the tensor's principal value of largest size. A coupling is the size of eQVzz/h, for the isotope's tabulated quadrupole moment Q (Stone, IAEA, INDC(NDS)-0833, 2021). A site's number counts its element's sites in the structure's order.", "Spin–orbit coupling is left out, which can move the gradients at and beside U. In our tests it moved some heavy elements' by next to nothing, and Bi's in Bi₂Se₃ by over half.", "The remaining notes are on the crystal's structure and ground state.", "A partly filled 5f shell has several states in r²SCAN, and a calculation can end in one that is up to 0.1 eV per atom above the lowest, with another gap and another ranking of the magnetic orders.", "The ground state's moments on uranium are the spins alone, without the orbital moments that spin–orbit coupling brings. The real moments on uranium, and their order, may be quite different, or they may vanish.", "r²SCAN puts the filled 5f levels of uranium too high and the empty ones too low, so the real gap may be much wider than r²SCAN's.", "The ground state's two gaps alone don't show whether spin–orbit coupling has inverted the bands.", "r²SCAN can choose the wrong magnetic order, or give one to a crystal that really has none."], "caution": "Some of these results are doubtful; see the notes after them.", "values": {"sites": {"Rb": {"Vzz_1e21_V_per_m2": -9.25, "asymmetry": 0.15, "Vzz_axis": "at 36° to its shortest bond (to S)", "isotope": "87Rb", "quadrupole_coupling_size_MHz": 29.9, "highest_NQR_line_MHz": 15.0}, "Rh": {"Vzz_1e21_V_per_m2": 1.43, "asymmetry": 0.94}, "U": {"Vzz_1e21_V_per_m2": null}, "S1": {"Vzz_1e21_V_per_m2": -10.7, "asymmetry": 0.35, "isotope": "33S", "quadrupole_coupling_size_MHz": 17.9, "highest_NQR_line_MHz": 9.13}, "S2": {"Vzz_1e21_V_per_m2": -11.7, "asymmetry": 0.34, "isotope": "33S", "quadrupole_coupling_size_MHz": 19.6, "highest_NQR_line_MHz": 9.96}}}, "structure": {"cell": {"a": 6.161, "b": 10.976, "c": 8.132, "beta": 103.75}, "sites": [["Rb", "4g", 0, 0.1594, 0], ["Rh", "4h", 0, 0.3344, 0.5], ["U", "2c", 0, 0, 0.5], ["S", "4i", 0.315, 0, 0.3218], ["S", "8j", 0.235, 0.1835, 0.6747]], "relaxed_in": "r²SCAN", "starting_structure": "a calculated one from the Alexandria database"}, "ground_state": {"method": "r²SCAN", "program": "dft", "energy_above_hull_meV_per_atom": 13, "magnetic_order": "antiferromagnetic"}, "notes_on_the_results": {"notes": ["In 10²¹ V/m², Vzz comes out as +8.44 (asymmetry 0.23) at U. That isn't given as a value, since the f shell may be partly filled, and this calculation can't be relied on for which of its orbitals are filled.", "The gradients are those of the magnetic state, whose order, uneven filling of the orbitals or slight distortion can give a site a gradient or an asymmetry that the structure's symmetry forbids. Where it makes a site's atoms differ, the largest is given. Vzz runs from −11.7 to −10.9 at S2. An NQR line leaves out the hyperfine field of that order, which would split it.", "Where the asymmetry is near 1, Vzz's sign and axis say little."]}, "run_times": {"this_property": ["r²SCAN single point with electric field gradients (22 atoms, 180 k-points, spin-polarised): 4.2 min on 16 vCPUs (AMD EPYC)."]}}